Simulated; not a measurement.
{"step": "Ti(CH3NCH2)* → Ti* + CH3NCH2*", "face": "C54-TiSi₂(111)", "about": "Part of a network of reactions for the thermal atomic layer deposition of TiSi2 on itself. The slab was cut from the crystal at rev-vdW-DF2's lattice (a = 4.805, b = 8.267, c = 8.541 Å), and is 6.9 Å thick, with its lowest 42% of atoms held and Si outermost. In rev-vdW-DF2 it had the lowest surface energy of 26 endings of 9 low-index faces that aren't polar, each in its smallest cell, at chemical potentials midway between those of the film's equilibria with its two neighbouring solids. In rev-vdW-DF2's tests of this slab with Cl, CO and an adatom, a finer k-mesh than the energies' moved an energy of adsorption by up to 0.01 eV (1.1%), a wider cell (where the site was the same) by 0.006 eV (0.5%), and more held layers by 0.04 eV (3.5%), where the percentages are of those energies' mean size. The film is taken to be this form of the crystal, though it may grow in another, or be amorphous.", "method": "Plane-wave PAW DFT in our DFT code. rev-vdW-DF2 made the structures and vibrations, from starts that learned potentials proposed, and r²SCAN+rVV10, optB88-vdW and RPBE are single points on those structures. optB88-vdW is close kin to rev-vdW-DF2, so their agreement shows little, and RPBE has no dispersion, so it binds large fragments too weakly. A star marks what is adsorbed. Each fragment is alone in its cell on a clean face, where a film that grows is crowded and rough. Energies are electronic, with no zero-point energy unless they say so. The slab is Ti24Si48, with its lowest 30 atoms held, in a cell of 1.36 nm² by 25 Å, with a dipole correction. Its k-mesh is 2×2 shifted for structures and 3×3 for energies, which are extrapolated from a Gaussian smearing of 0.2 eV. Each energy had a search for lower electronic states. rev-vdW-DF2's also tested for a magnet, and the other methods have spin only where it found one. Wavenumbers are with the slab held still, so by the reduced mass the stretch of a bond to one of its atoms is too low, by up to about half where that atom is much the lighter. Reactants and products are each at their lowest found, and apart, from runs that aren't among those timed here. Atoms count as bonded within 1.22 times the sum of their covalent radii plus 0.1 Å, and hollows of different stacking aren't told apart.", "search": "The learned potential PET-MAD began 18 scans and 40 guesses with the bonds half made, and refined the lowest, which it also tried at 24 other places. Another learned potential climbed from 32 copies of the lowest tops. DFT tried 3 of the lowest paths, and a lower one may exist. Moves between sites and conformers are taken to be faster than the step. One calculator jumped between all these structures, which is the likely cause of any warning on its trajectory's energy.", "known_errors": ["Against 15 barriers of small molecules on Ru, Rh, Ir and NiAl, derived from measurements (three are those of functionals that match molecular beams, one of them RPBE), the mean absolute error was 0.41 eV (46% of the mean size) in rev-vdW-DF2, 0.50 (55%) in r²SCAN+rVV10, 0.35 (39%) in optB88-vdW and 0.16 (18%) in RPBE. On average rev-vdW-DF2 put the 7 from the gas 0.56 eV (77%) too low, the 5 splittings on the surface 0.29 eV (31%) too low and the 3 recombinations 0.28 eV (22%) too high. In rev-vdW-DF2, 29 differences between them of over 0.2 eV (0.87 on average) were 58% off, and 86% had the right sign. So rev-vdW-DF2 missed our pass mark (0.2 eV and 25%, with differences under 50% off and 85% right in sign). RPBE met it. Trends between faces are barely tested. No measured case had a halogen, a precursor or a large ligand, or was on Mo or a silicide.", "In all 26 whole reactions that were checked against tabulated enthalpies (of metal halides, carbonyls and RuO₄), all four methods put the way from the gaseous precursor to the film too far uphill, by a mean 1.6 to 1.9 eV a molecule (47% to 57% of the mean size). Their spread doesn't show this error, and how it's shared among the steps is unknown.", "A random 162 steps were searched again on PET-MAD alone, about three times as hard and from another seed. In rev-vdW-DF2 its top was over 0.1 eV lower (about 14% of a typical barrier) in 24, and that much higher in 11. Only 10 of the lower ones were converged saddles that lead to the products, and those were at most 0.5 eV lower.", "As a test of the program alone, VASP made r²SCAN+rVV10 single points on the same structures for 1099 steps of smaller fragments without spin. Its barriers differed from our DFT code's by a mean 0.004 eV (0.6% of their mean size), and by at most 0.03."], "outcome": "The top is a saddle that was converged on DFT's forces, with a negative curvature along its mode. DFT relaxations from its two sides gave the structures before and after it. Those could stop at 0.05 eV/Å, so either may be a shelf and no true minimum.", "top_above_the_reactants_eV": {"rev-vdW-DF2": 0.89, "r²SCAN+rVV10": 0.95, "optB88-vdW": 0.86, "RPBE": 0.98, "range": "0.12 eV, 13% of their mean size (0.09 eV without RPBE)"}, "reaction_energy_eV": {"rev-vdW-DF2": 0.1, "r²SCAN+rVV10": -0.03, "optB88-vdW": 0.16, "RPBE": 0.44, "range": "0.47 eV, 258% of their mean size (0.19 eV without RPBE)", "signs": "too near zero to tell"}, "rates": {"about": "By transition-state theory, at kT/h over the highest in free energy of the top and the two sides, with no tunnelling, diffusion or count of equivalent paths. Where two fragments meet, a constant is per site, and is to be multiplied by both coverages. The adsorbate's atoms vibrate harmonically on a rigid slab, with imaginary modes and those under 50 cm⁻¹ raised to that, which understates the entropy of what is loosely bound.", "°C": [200, 300, 400], "forward": {"rev-vdW-DF2_zero_point_change_to_the_top_eV": -0.01, "rev-vdW-DF2_prefactor_over_the_top_at_300_°C_per_s": "8.9e+11", "log10_rate_constant_per_s": {"rev-vdW-DF2": [2.6, 4.2, 5.4], "r²SCAN+rVV10": [1.9, 3.6, 4.9], "optB88-vdW": [2.8, 4.4, 5.5], "RPBE": [1.5, 3.4, 4.6], "range": [1.3, 1.0, 0.9], "range_without_RPBE": [0.9, 0.8, 0.6]}}, "backward": {"rev-vdW-DF2_zero_point_change_to_the_top_eV": -0.03, "rev-vdW-DF2_prefactor_over_the_top_at_300_°C_per_s": "8.8e+12", "log10_rate_constant_per_s": {"rev-vdW-DF2": [4.9, 6.3, 7.3], "r²SCAN+rVV10": [2.7, 4.5, 5.8], "optB88-vdW": [5.8, 7.1, 8.0], "RPBE": [7.4, 8.4, 9.1], "range": [4.7, 3.9, 3.3], "range_without_RPBE": [3.1, 2.6, 2.2]}}}, "in_rev-vdW-DF2": {"apart": {"Ti(CH3NCH2)*": "Ti to 4 Si and 1 Ti; C to 1 Si", "Ti*": "Ti to 4 Si and 2 Ti", "CH3NCH2*": "C to 1 Si and 1 Ti; N to 1 Si and 1 Ti"}, "along_the_path": {"before": {"eV_against_the_top_on_the_structures_mesh": -0.18, "parting_Ti1–N5_Å": 2.47, "bonded": "Ti to 4 Si and 2 Ti; C to 1 Si and 1 Ti; N to 1 Si and 1 Ti"}, "top": {"eV_against_the_top_on_the_structures_mesh": 0.0, "parting_Ti1–N5_Å": 2.7, "bonded": "Ti to 4 Si and 2 Ti; C to 1 Si; N to 1 Si"}, "after": {"eV_against_the_top_on_the_structures_mesh": -0.27, "parting_Ti1–N5_Å": 3.85, "bonded": "Ti to 4 Si and 2 Ti; C to 1 Si; N to 1 Si"}}, "at_the_top": {"bonds_to_the_slab_Å": {"Ti1–Si(s)": [2.54, 2.61, 2.66, 2.69], "Ti1–Ti(s)": [2.62, 2.91], "C2–Si(s)": [2.02], "N5–Si(s)": [1.81]}, "own_bonds_Å": {"C2–H3": 1.11, "C2–H4": 1.1, "C2–N5": 1.5, "N5–C6": 1.47, "C6–H7": 1.1, "C6–H8": 1.1, "C6–H9": 1.11}, "bader_charge_e": -0.34, "bader_charges_e": {"Ti1": 0.96, "C2": -0.29, "H3": 0.01, "H4": 0.01, "N5": -1.38, "C6": 0.32, "H7": 0.01, "H8": 0.01, "H9": 0.01}, "work_function_eV": {"clean": 4.68, "with_it": 4.05}, "d_band_centre_of_the_bonded_atoms_when_clean_eV": 1.08, "largest_move_of_a_slab_atom_Å": 0.65, "wavenumbers_cm-1": "13 102 130 164 200 213 220 263 314 426 581 679 855 1045 1086 1101 1155 1199 1390 1408 1429 1449 2882 2888 2946 2954 2986", "structure_Å": "Ti1 0.00 0.00 0.59; C2 3.18 -1.71 1.69; H3 3.57 -2.49 2.38; H4 3.52 -0.73 2.07; N5 1.69 -1.80 1.69; C6 1.14 -2.27 2.97; H7 1.36 -1.55 3.78; H8 0.05 -2.39 2.89; H9 1.57 -3.25 3.26; Ti(s) -0.54 0.32 -1.96; Ti(s) 2.34 -0.41 -1.09; Si(s) -1.33 -1.93 -0.55; Si(s) 1.30 1.88 -0.52; Si(s) 1.05 -2.40 0.11; Si(s) -2.15 1.55 0.13; Si(s) 4.03 -2.09 -0.10"}}, "doubts": ["Some of these results are doubtful; see the notes after them."], "notes_on_the_results": {"doubts": ["On a rigid slab the saddle has no imaginary mode, so its lowest one is left out of the rates."]}, "run_times": ["a search for a fragment's poses with the learned potential PET-MAD (81 atoms): 616 s on 16 vCPUs (AMD EPYC).", "a search for a step's saddles with the learned potential PET-MAD (81 atoms): 1,829 s on 16 vCPUs (AMD EPYC).", "rev-vdW-DF2 search for a saddle and its ends in our DFT code, with the learned potential PET-MAD choosing the steps, 2 runs (81 atoms): 1,258 to 1,287 s each on 16 vCPUs (AMD EPYC).", "rev-vdW-DF2 relaxation of a slab in our DFT code (72 atoms): 25 s on 16 vCPUs (AMD EPYC).", "rev-vdW-DF2 single point on a slab in our DFT code, with a search for lower electronic states, 3 runs (72 to 81 atoms): 14 to 361 s each on 16 vCPUs (AMD EPYC).", "r²SCAN+rVV10 single point on a slab in our DFT code, with a search for lower electronic states, 2 runs (72 to 81 atoms): 85 to 170 s each on 16 vCPUs (AMD EPYC).", "optB88-vdW single point on a slab in our DFT code, with a search for lower electronic states, 2 runs (72 to 81 atoms): 27 to 46 s each on 16 vCPUs (AMD EPYC).", "RPBE single point on a slab in our DFT code, with a search for lower electronic states, 2 runs (72 to 81 atoms): 19 to 40 s each on 16 vCPUs (AMD EPYC).", "searches for saddles and their ends with a learned potential, and not DFT (81 atoms): 38 s on one shared H100.", "rev-vdW-DF2 force constants of an adsorbate by finite differences in our DFT code, 2 runs (81 atoms): 688 to 803 s each on 16 vCPUs (AMD EPYC)."]}